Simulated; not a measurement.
{"formula": "Cu6AuAl2", "space_group": "P-1", "property": "relaxed structure and formation energy", "method": {"name": "r²SCAN", "program": "dft", "known_error": "On alloys and other crystals with few anions or none in our tests, it missed measured formation enthalpies by 0.05 eV per atom and volumes by 1.5% on average. Its competing phases and elements may have used any of our builds. Put on one zero, their energies agreed within 0.13 meV per atom in nine of ten, but about one magnetic run in fifty ended in another state."}, "notes": ["A learned potential took the relaxation's first steps, and DFT finished it. No distortion of lower symmetry was looked for, except any that an order of spins or orbitals brings, so the crystal may be unstable against one.", "The values with spin–orbit coupling rest on a further run, with no atom moved. All the others leave it out.", "The hull is built from a list of measured and predicted phases of these elements, in the same method. Most of those were relaxed by a learned potential and then loosely by DFT, which in a few left the potential's cell as it was.", "In our tests the cohesive energies of 22 transition metals missed by 0.4 eV per atom on average, and a compound carries its elements' errors in proportion.", "The states at the Fermi level are averaged over about 0.1 eV.", "A label such as Cu1 counts that element's sites, in the structure's order.", "The formation energy is relative to fcc Cu, fcc Au and fcc Al.", "Our list of phases has no other structure of this formula, so none was compared."], "values": {"formation_energy_eV_per_atom": -0.172, "energy_above_hull_meV_per_atom": 28, "cohesive_energy_eV_per_atom": 3.95, "band_gap_eV": 0.0, "states_at_fermi_level_per_eV_per_atom": 0.27, "unenhanced_sommerfeld_coefficient_mJ_per_K2_per_mol_of_atoms": 0.64, "density_g_per_cm3": 9.15, "volume_Å3_per_atom": 12.75, "magnetic_order": "none", "formation_energy_with_spin_orbit_eV_per_atom": -0.179, "band_gap_with_spin_orbit_eV": 0.0, "states_at_fermi_level_with_spin_orbit_per_eV_per_atom": 0.27, "dimensions_of_bonding": 3, "is_polar": false, "nearest_neighbours_Å": {"Cu–Cu": 2.52, "Cu–Al": 2.53, "Cu–Au": 2.65}, "neighbours": {"Cu1": "3 Al (1 at 2.54, 1 at 2.57 and 1 at 2.58 Å), 8 Cu at 2.54 to 2.67 Å and 1 Au at 2.73 Å [cuboctahedron]", "Cu2": "7 Cu at 2.55 to 2.74 Å, 3 Al (1 at 2.62, 1 at 2.64 and 1 at 2.65 Å) and 2 Au at 2.66 and 2.67 Å [cuboctahedron]", "Cu3": "8 Cu at 2.52 to 2.74 Å, 3 Al (1 at 2.53, 1 at 2.55 and 1 at 2.69 Å) and 1 Au at 2.65 Å [cuboctahedron]", "Au": "8 Cu at 2.65 to 2.73 Å and 4 Al (2 at 2.65 and 2 at 2.66 Å) [cuboctahedron]", "Al": "9 Cu at 2.53 to 2.69 Å, 2 Au at 2.65 and 2.66 Å and 1 Al at 2.89 Å [cuboctahedron]"}, "lowest_mixture_of_other_formulas": [{"formula": "Cu2AuAl", "space_group": "Pmmn", "share_of_atoms": 0.444, "formation_energy_eV_per_atom": -0.245, "structure_is_by_analogy": true}, {"formula": "Cu10Al3", "space_group": "P6_3/m", "share_of_atoms": 0.289, "formation_energy_eV_per_atom": -0.188, "structure_is_by_analogy": true}, {"formula": "Cu5Al", "space_group": "P-62m", "share_of_atoms": 0.267, "formation_energy_eV_per_atom": -0.137, "structure_is_from": "Alexandria"}], "energy_above_that_mixture_meV_per_atom": 28}, "structure": {"cell": {"a": 4.461, "b": 4.574, "c": 5.962, "alpha": 83.03, "beta": 74.72, "gamma": 78.74}, "sites": [["Cu", "2i", 0.11, 0.2279, 0.5464], ["Cu", "2i", 0.2333, 0.4363, 0.1172], ["Cu", "2i", 0.3358, 0.66, 0.6608], ["Au", "1a", 0, 0, 0], ["Al", "2i", 0.4416, 0.8787, 0.2397]], "relaxed_in": "r²SCAN", "before_relaxation": {"source": "a calculated one from the Alexandria database", "space_group": "P-1", "cell": {"a": 4.498, "b": 4.647, "c": 6.056, "alpha": 83.08, "beta": 74.42, "gamma": 77.97}, "sites": [["Cu", "2i", 0.109, 0.2277, 0.5469], ["Cu", "2i", 0.2339, 0.4339, 0.1169], ["Cu", "2i", 0.3365, 0.66, 0.6606], ["Au", "1a", 0, 0, 0], ["Al", "2i", 0.4418, 0.8777, 0.2398]]}}, "notes_on_the_results": {"notes": ["The relaxed crystal is itself among the listed phases, one from Alexandria.", "No lower state came from starting with parallel spins."]}, "run_times": {"relaxation_and_ground_state": ["The learned potential PET-MAD, first guess at the structure, which DFT may not use (9 atoms): 14 s on 4 vCPUs (AMD EPYC).", "r²SCAN single point, 2 runs (9 atoms): 16 s (80 k-points, spin-polarised) and 19 s (300 k-points, light settings) on 4 vCPUs (AMD EPYC).", "r²SCAN single point, 3 runs (9 atoms): from 10 s (300 k-points, spin-polarised, light settings) to 21 s (792 k-points) on 16 vCPUs (AMD EPYC), summing to 43 s.", "r²SCAN relaxation (9 atoms, 360 k-points, 6 steps): 20 s on 16 vCPUs (AMD EPYC).", "r²SCAN single point with band energies (9 atoms, 432 k-points, bands at 994 k-points): 26 s on 16 vCPUs (AMD EPYC).", "r²SCAN single point with density of states (9 atoms, 160 k-points, 1,280-point k-mesh for the density of states): 14 s on 16 vCPUs (AMD EPYC).", "r²SCAN+SOC single point with density of states (9 atoms, 160 k-points, 1,280-point k-mesh for the density of states): 71 s on 16 vCPUs (AMD EPYC).", "Together these used 50 vCPU-minutes."]}}